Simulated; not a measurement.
{"formula": "Pa2O4F", "space_group": "R-3m", "property": "orbital make-up of the electronic states", "method": {"name": "r²SCAN, with Löwdin's projections of the states", "program": "our DFT code", "known_error": "In our tests on 61 crystals, our DFT code and VASP agreed within 0.05 eV on a centre and 1 point on a share nine times in ten, but another choice of orbitals often changes a share by 10 to 60% of itself, and typically moves a centre by 0.1 eV, or by 0.3 for an early metal's d and 0.7 for a metal's p."}, "notes": ["Our DFT code projects the states on free atoms' orbitals, made orthogonal by Löwdin's method, and our own script averages over energy, so counts and shares are approximate.", "A shell's centre is the mean energy of the middle 80% of its filled states, over all its element's atoms, and its marks are the means around their 10% and 90% points. Its count includes its share of the bonds, so a formally empty shell has one too.", "What a shell has below the lowest energy that is counted, as in the 2s bands of N, O and F, is left out, so its count can be short.", "Energies are from the Fermi level, and states are counted down to −12 eV. A shell may have gaps between its marks, so its centre is a mean and needn't be a level. Weight in a distant band can pull a mark far out, and the centre too.", "In reality the 5f states of Pa are much changed by spin–orbit coupling and by correlation, which are left out, so their figures are only a rough guide.", "Densities of states are of both spins, and are converged to about 5%, except beside narrow peaks and in dips. Those at the Fermi level are averaged over about 0.1 eV, so beside a steep edge they take in its tail.", "The rest of the states lies in shells that aren't named, such as most elements' outer s, or in no orbital, as between the atoms. Most metals' empty p shells aren't projected on, so their neighbours' counts and shares take in part of that weight.", "The d shell of Pa is wide enough to take in part of the neighbours' states, so its weight in the filled states and at the Fermi level can be too high.", "The remaining notes are on the crystal's structure and ground state.", "Few compounds of Pa have been made, so a missing competing phase is likelier than usual.", "A partly filled 5f shell has several states in r²SCAN, and a calculation can end in one that is up to 0.1 eV per atom above the lowest, with another gap and another ranking of the magnetic orders.", "r²SCAN can give a metal moments that are too large, or that the real one lacks, and can choose the wrong order."], "caution": "The crystal's structure or ground state is in some doubt; see the notes after the results.", "values": {"filled_shells": {"Pa 6d": {"electrons_per_atom": 1.4, "centre_eV": -6.79, "lower_mark_eV": -8.0, "upper_mark_eV": -4.9}, "Pa 5f": {"electrons_per_atom": 1.6, "centre_eV": -3.89, "lower_mark_eV": -6.8, "upper_mark_eV": -0.1}, "O 2p": {"electrons_per_atom": 4.6, "centre_eV": -5.53, "lower_mark_eV": -7.4, "upper_mark_eV": -4.2}, "F 2p": {"electrons_per_atom": 5.4, "centre_eV": -7.03, "lower_mark_eV": -8.1, "upper_mark_eV": -5.6}}, "states_at_the_fermi_level_per_eV_per_atom": 0.39, "mean_states_per_eV_per_atom_in_ranges_from_the_fermi_level": {"−1.5 to 0 eV": 0.095, "−0.3 to 0 eV": 0.39, "0 to 0.3 eV": 0.54, "0 to 1.5 eV": 1.99}, "shares_at_the_fermi_level_percent": {"Pa 5f": 93, "Pa 6d": 3, "O 2p": 3, "the rest": 1}, "states_at_the_fermi_level_per_eV_per_atom_of_its_element": {"Pa 6d": 0.044, "Pa 5f": 1.27, "O 2p": 0.017, "F 2p": 0.009}}, "structure": {"cell": {"a": 3.822, "c": 23.383}, "sites": [["Pa", "6c", 0, 0, 0.0983], ["O", "6c", 0, 0, 0.1988], ["O", "6c", 0, 0, 0.4082], ["F", "3a", 0, 0, 0]], "relaxed_in": "r²SCAN", "starting_structure": "a calculated one from the Alexandria database"}, "ground_state": {"method": "r²SCAN", "program": "our DFT code", "energy_above_hull_meV_per_atom": 0, "magnetic_order": "ferromagnetic", "kind_of_order_is_decided_in_this_method": false}, "notes_on_the_results": {"notes": ["Within 1.5 eV of the Fermi level the density of states, per eV and atom and averaged over about 0.1 eV, is highest (2.92) at +1.10 eV. Unaveraged, it is under 0.002, as in a gap or a very light band, from about −3.83 to −0.43 eV.", "The remaining notes are on the crystal's structure and ground state.", "The ground state's moments on protactinium are the spins alone, without the orbital moments that spin–orbit coupling brings. The real moments on protactinium, and their order, may be quite different, or they may vanish.", "The magnetic order is undecided, since the lowest states are too close to rank with confidence.", "A distortion to a lower symmetry strains the crystal by up to 1.1% and shifts atoms by up to 0.02 Å, which is averaged out in the structure that is given.", "r²SCAN puts the filled 5f levels of protactinium too high and the empty ones too low, which can close a gap, and then makes its magnetic order unreliable. Such salts are usually insulators, so the real crystal may well have a gap.", "Spin–orbit coupling takes the ground state's density of states at the Fermi level from 0.39 to 0.67 per eV per atom. So large a change may come from a sharp peak, and is then unreliable."]}, "run_times": {"this_property": ["Our DFT code, r²SCAN single point with density of states (7 atoms, 605 k-points, 3,600-point k-mesh for the density of states, spin-polarised): 70 s on 16 vCPUs (Intel Xeon)."]}}